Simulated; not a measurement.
{"formula": "Au3SnP7", "space_group": "P2_1/m", "property": "point defect", "of": {"defect": "Au vacancy", "site": ["Au", "2e", 0.0715, 0.25, 0.3157]}, "method": {"name": "HSE06 supercell at one k-point, with the atoms held where r²SCAN left them after a search in PBEsol, and corrected for its size", "program": "VASP 6.6.1, with our DFT code for the band gap and the permittivities, and pydefect 0.10.1 for the correction"}, "notes": ["A shallow level's depth isn't the hybrid's own, since the model takes its mass and permittivity from the study in r²SCAN."], "caution": "Some of these results are doubtful; see the notes after them.", "values": {"host_band_gap_eV": 0.47, "stable_charges": [0, -1], "transition_levels": [{"charges": "0/-1", "above_valence_band_eV": 0.02, "below_conduction_band_eV": 0.46, "kind": "shallow acceptor"}]}, "structure": {"cell": {"a": 6.331, "b": 11.06, "c": 6.449, "beta": 108.72}, "sites": [["Au", "2e", 0.0715, 0.25, 0.3157], ["Au", "4f", 0.3146, 0.6, 0.6881], ["Sn", "2e", 0.69, 0.25, 0.9585], ["P", "2e", 0.2635, 0.25, 0.7146], ["P", "4f", 0.1653, 0.0788, 0.8337], ["P", "4f", 0.2004, 0.5882, 0.2908], ["P", "4f", 0.2812, 0.0917, 0.195]], "relaxed_in": "r²SCAN", "starting_structure": "a calculated one from the Materials Project"}, "ground_state": {"method": "r²SCAN", "program": "our DFT code", "energy_above_hull_meV_per_atom": 0, "magnetic_order": "none"}, "notes_on_the_results": {"notes": ["Charges from +3 to −1 were calculated, in a supercell of 66 atoms whose images lie 10.4 Å apart. There, at one mean-value k-point, away from Γ, VASP relaxed nine defect structures with PBEsol, and then, with r²SCAN, the best at each charge that the defect held. A relaxation stops, often at its first step in the second functional, once it is predicted to gain under 4 meV more in the first or 8 meV in the second, and that gain is counted. One that runs out of steps may have up to 50 meV left. The size correction (after Kumagai and Oba) uses a static permittivity of 16.7 to 19.2 by axis, from our DFT code's perturbation theory with r²SCAN. That functional gives this crystal a direct gap of only 0.41 eV, so the permittivity is a rough one, from a coarse k-mesh that avoids the points of high symmetry. Of two sites it is on the one that is lowest at a charge of +1, by 0.05 eV in PBEsol. Its other charges were started only there, and on another site its levels may differ.", "VASP then ran HSE06 on two of the defect's structures and on the perfect cell, with the atoms held. Those are the states that were stable in r²SCAN or might become so, and the hybrid hasn't tested any other charge. The valence-band top is the perfect cell's highest level, moved by r²SCAN's step from its k-point to the true top, and the gap of 0.5 eV is HSE06's by our DFT code. These values leave out spin–orbit coupling, which widens the ground state's gap by 0.02 eV.", "As the Fermi level rises through the gap, the defect's charge goes from 0 to −1. (0/−1) is shallow: no deeper state of its hole was found, and a hydrogen-like model with a calculated band mass of 0.38 free-electron masses binds it by roughly 0.017 eV. No positive state was found to be stable in the gap.", "Counting from the valence-band top, the study from r²SCAN's energies, in the same gap, has (0/−1) shallow, about 0.017 eV from the valence-band top by a hydrogen-like model.", "At a charge of −1, its 3 nearest P (at first 2.47 Å away) move about 0.1 Å inwards, its nearest Sn (at first 2.75 Å away) moves about 0.15 Å inwards, and its 2 nearest Au (at first 2.95 Å away) move about 0.2 Å outwards.", "In HSE06 some of the charge is in a band at a charge of 0, so that state is left out.", "These further numbers aren't settled. A state at a charge of 0 isn't counted, since some of the charge is in a band. If it is counted, then by HSE06's own states, at 0 and −1, (0/−1) lies 0.20 eV inside the valence band. The energy of so spread a hole depends on the cell. At its one k-point, the perfect crystal's highest filled level lies 0.41 eV below the valence-band top, and the hole gains up to 0.10 eV by exchange with itself.", "The remaining notes are on the crystal's structure and ground state.", "In r²SCAN, a gap as narrow as this crystal's is often half the real one, or less."], "on_the_method": {"known_error": "This sort of defect wasn't checked systematically, but donors' levels deeper than 0.1 eV were 0.3 eV from measured ones on average, and anion vacancies' 0.5 eV."}}, "run_times": {"this_property": ["Our DFT code, r²SCAN single point (22 atoms, 24 k-points): 18 s on 4 vCPUs (AMD EPYC).", "Our DFT code, HSE06 single point with band energies, 3 runs (22 atoms, 40 k-points): from 3.0 min (bands at 4 k-points) to 4.3 min (bands at 10 k-points) on 32 vCPUs (AMD EPYC), summing to 12 min.", "Our DFT code, r²SCAN single point with band energies (22 atoms, 48 k-points, bands at 4 k-points): 10 s on 16 vCPUs (AMD EPYC).", "Our DFT code, r²SCAN DFPT permittivity and Born charges with their ground state (22 atoms, 18 k-points): 3.5 min on 16 vCPUs (AMD EPYC).", "Our DFT code, r²SCAN DFPT Γ-point phonons with their ground state (22 atoms, 18 k-points): 26 min on 16 vCPUs (AMD EPYC).", "pydefect, finite-size charge corrections, 9 runs: 2 s each on 4 vCPUs, summing to 18 s.", "Its runs, timed or not, include those on the perfect crystal, and the semilocal search for the defect's structures."]}}